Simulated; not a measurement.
{"formula": "BaSrZn2", "space_group": "P4/mmm", "property": "plasma frequency and Fermi velocity", "method": {"name": "r²SCAN", "program": "The DFT code and BoltzTraP2 26.3.1", "known_error": "In our tests on 28 metals, its plasma frequencies missed the measured ones by 13% in the median and were mostly too high, most of all in the magnets Fe and FeSn, at 1.7 and 2.6 times the measured."}, "notes": ["BoltzTraP2 interpolated the bands from 369 irreducible k-points. The sums over the Fermi surface are at 300 K, without spin–orbit coupling. The plasma frequency is Drude's, unscreened. All electrons are taken to have one mean free path λ, which isn't calculated. Correlations that make electrons heavier are left out."], "structure": {"cell": {"a": 3.983, "c": 7.948}, "sites": [["Ba", "1a", 0, 0, 0], ["Sr", "1b", 0, 0, 0.5], ["Zn", "2h", 0.5, 0.5, 0.2691]], "relaxed_in": "r²SCAN", "starting_structure": "a calculated one from the Alexandria database"}, "values": {"plasma_frequency_eV": 4.32, "rms_fermi_velocity_1e5_m_per_s": 5.86, "resistivity_times_mean_free_path_1e-16_ohm_m2": 16.3, "lowest_plasma_frequency_eV": 3.76, "highest_plasma_frequency_eV": 4.57, "resistivity_times_mean_free_path_along_best_axis_1e-16_ohm_m2": 14.9, "resistivity_times_mean_free_path_along_worst_axis_1e-16_ohm_m2": 20.4}, "ground_state": {"method": "r²SCAN", "program": "dft", "energy_above_hull_meV_per_atom": 50, "magnetic_order": "none"}, "notes_on_the_results": {"notes": ["The plasma frequency is 4.57 eV in the ab plane and 3.76 along c, with a root mean square of 4.32. On their own k-mesh, these sums have 0.66 states per eV and atom at the Fermi level.", "The resistivity times λ is 14.9 × 10⁻¹⁶ Ω m² in the ab plane and 20.4 along c, with a harmonic mean of 16.3.", "The remaining notes are on the crystal's structure and ground state.", "The crystal lies 50 meV per atom above another structure of this formula, one from Alexandria in space group R3m."]}, "run_times": {"this_property": ["r²SCAN single point with band energies, 5 runs (4 atoms, 384 k-points): from 13 s (bands at 65 k-points) to 23 s (bands at 320 k-points) on 4 vCPUs (Intel Xeon), summing to 90 s.", "BoltzTraP2, band interpolation and Boltzmann transport, 3 runs (4 atoms, 5 bands): from 6 s (369 irreducible k-points) to 7 s (165 irreducible k-points) on 4 vCPUs (AMD EPYC), summing to 20 s.", "Together these used 7.3 vCPU-minutes."]}}